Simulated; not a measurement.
{"material": "amorphous Si₆₀La₄₀ oxide", "nominal_atomic_percent": {"La": 14.29, "O": 64.29, "Si": 21.43}, "how_its_cells_were_made": "The learned potential PET-MAD-S 1.6 cooled 6 melts of about 98 atoms (starting temperature 3800 to 4300 K) at 83 to 94 K/ps, with its pressure corrected to DFT's, to 45% of their starting temperature, and then to 300 K in a few ps. VASP, in r²SCAN+rVV10 without spin, then relaxed each glass's atoms and volume at 0 K. Springs kept the hot anions from pairing. So fast a quench leaves more disorder than a real glass has, and the composition may really crystallise or unmix.", "cell": "Number 4 of 6. One cell's values scatter about the glass's.", "atoms_in_the_cell": {"La": 14, "O": 63, "Si": 21}, "structure": {"method": "A learned potential's quench, last relaxed in r²SCAN+rVV10 by our DFT code.", "cubic_cell_side_angstrom": 11.222, "positions_angstrom": {"La": [[4.55, 6.92, 11.13], [5.58, 1.46, 7.94], [10.97, 10.09, 5.39], [7.47, 4.92, 6.31], [0.68, 5.1, 4.77], [0.31, 6.52, 10.93], [7.1, 8.85, 6.3], [9.3, 1.22, 7.38], [3.18, 0.2, 11.15], [7.67, 4.68, 10.24], [10.01, 10.79, 1.35], [8.38, 9.58, 9.56], [1.94, 1.81, 7.37], [5.17, 2.87, 1.51]], "O": [[0.72, 7.6, 4.51], [8.38, 6.93, 7.69], [10.59, 5.67, 8.63], [0.14, 0.68, 6.61], [7.92, 0.0, 0.25], [3.95, 6.17, 4.27], [3.45, 0.88, 2.21], [1.64, 7.25, 8.64], [5.71, 6.7, 6.28], [2.28, 8.1, 11.15], [9.29, 3.89, 1.54], [4.74, 4.34, 5.95], [9.22, 6.16, 0.16], [10.21, 3.72, 10.29], [6.15, 4.26, 8.26], [8.85, 10.01, 7.23], [8.14, 2.35, 3.29], [0.71, 10.44, 11.17], [0.71, 7.81, 1.87], [10.13, 0.08, 9.42], [8.95, 8.75, 0.57], [2.39, 4.93, 2.54], [5.45, 1.1, 10.86], [2.6, 9.79, 2.02], [4.55, 9.38, 10.55], [10.66, 1.7, 0.89], [7.64, 7.04, 2.15], [1.52, 0.99, 9.5], [4.25, 1.69, 5.67], [0.13, 3.18, 7.85], [7.49, 1.06, 9.15], [3.92, 8.38, 8.14], [10.6, 8.24, 9.63], [3.37, 7.36, 2.14], [6.25, 9.47, 8.49], [2.45, 5.46, 11.19], [3.02, 6.4, 6.55], [4.04, 11.05, 8.59], [7.37, 2.68, 0.13], [10.91, 7.89, 7.1], [0.55, 4.15, 1.01], [2.34, 3.46, 5.45], [3.84, 3.08, 8.58], [3.0, 2.94, 0.67], [9.99, 5.55, 6.12], [8.11, 4.89, 3.69], [3.96, 5.85, 8.86], [6.22, 0.89, 3.96], [8.8, 3.79, 8.16], [10.44, 3.61, 3.95], [7.41, 2.34, 5.93], [8.01, 7.24, 4.8], [1.0, 9.9, 8.45], [6.94, 7.16, 10.84], [8.8, 0.34, 4.93], [10.21, 9.25, 3.27], [1.38, 11.08, 3.94], [5.77, 10.91, 6.2], [5.23, 4.51, 10.58], [4.43, 3.33, 3.59], [10.03, 6.54, 3.11], [4.94, 5.39, 1.81], [3.97, 10.61, 4.26]], "Si": [[2.22, 8.33, 1.49], [4.41, 5.95, 5.78], [2.18, 4.25, 0.99], [9.91, 6.57, 7.36], [3.88, 3.22, 5.05], [4.71, 4.36, 9.05], [11.02, 7.86, 3.24], [10.32, 4.04, 8.67], [8.42, 6.51, 3.46], [8.2, 7.33, 0.64], [5.04, 0.37, 4.95], [10.48, 3.23, 0.63], [3.13, 7.0, 8.05], [4.71, 9.61, 8.96], [0.47, 10.99, 9.67], [7.1, 1.19, 10.77], [0.45, 8.39, 8.47], [2.78, 11.0, 3.16], [3.73, 5.86, 2.73], [7.68, 1.44, 4.57], [9.08, 3.65, 3.13]]}}, "density": {"method": "The volume that VASP's r²SCAN+rVV10 gave after the learned potential's quench.", "known_error": "It was 4% from the measured density (root mean square) in 45 oxide glasses and dense films.", "g_per_cm3": 4.16}, "thermal_conductivity": {"method": "Calculated by the harmonic theory of Allen and Feldman, in r²SCAN+rVV10 without spin, by our plane-wave PAW DFT code. That relaxed the cell's atoms again at its volume, to 0.003 eV/Å, and found its force constants by perturbation theory, at 500 eV and Γ. They were interpolated to 4×4×4 wavevectors, with the long-ranged forces of the Born charges. A mode's diffusivity sums its couplings to the others by the heat flux, and we gave that sum's delta function a Gaussian's standard deviation of 1.2 meV, which is four spacings of the lower half of the modes. The modes have Bose–Einstein statistics, and the structure is frozen at every temperature. Anharmonicity, the long free paths of sound waves, any electrons' heat and a film's interfaces are left out.", "known_error": "It usually reads low, and it failed its check on films. For about 55 bulk oxide glasses at room temperature, it gave a median 0.8 of the measured value, and 0.65 to 1.1 for eight in ten. About a quarter of those were measured as diffusivities, which we multiplied by our own heat capacities. For 19 oxide and nitride films the median was 0.8 too, but that range was 0.5 to 1.6, and it predicted the changes between one laboratory's films no better than assuming none. In–Zn and In–Ga–Zn oxides read 0.45 to 0.75, and no oxide of Hf or Zr could be checked. Other temperatures are nearly unchecked, and the cold values can be much lower still, as Si₃N₄'s was at 100 K.", "at_300_k_w_per_m_k": 0.661, "along_x_y_and_z_at_300_k_w_per_m_k": [0.652, 0.688, 0.644], "by_temperature_w_per_m_k": {"100 K": 0.367, "150 K": 0.483, "200 K": 0.563, "250 K": 0.62, "300 K": 0.661, "400 K": 0.717, "500 K": 0.751, "600 K": 0.773}}, "dielectric_response": {"method": "Perturbation theory in r²SCAN+rVV10 by our DFT code, on a shifted 2×2×2 mesh, with the ions' part from the harmonic modes at Γ. One soft mode can dominate that part in a cell.", "known_error": "These weren't themselves checked against measurements. In 356 oxide cells both constants were a median 2% above those of a method in VASP, whose static constant erred by about 25% against measured oxides. That one was 1.6 to 1.8 times too high for five of nine films with much La or Zr, and only 0.4 to 0.6 of the four highest measured constants, those of Nb₂O₅, SrTa₂O₆, LaLuO₃ and a bismuth borate.", "electronic_dielectric_constant": 3.03, "static_dielectric_constant": 13.1, "mean_born_charges_e": {"La": 3.98, "O": -1.96, "Si": 3.22}}, "run_times": ["r²SCAN+rVV10 relaxation, perturbation theory with a field and Allen–Feldman sums in our DFT code (98 atoms): 604 s on 16 vCPUs (AMD EPYC)."]}